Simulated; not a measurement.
{"formula": "Mg(SH)Cl", "space_group": "P6_3mc", "property": "effective masses", "method": {"name": "r²SCAN+rVV10 without spin–orbit coupling or phonons, as the bare bands' conductivity masses, averaged over each edge's carriers at 300 K", "program": "The DFT code and BoltzTraP2 26.3.1", "known_error": "In our tests against HSE06 with spin–orbit coupling, r²SCAN's mean masses were 8% off for the electrons of 12 semiconductors and 13% off for the holes of nine, which were mostly too light."}, "notes": ["A carrier's mass is the harmonic mean over directions.", "The distance to the next band is the least at one k-point, among the states within 0.1 eV of the edge.", "The remaining notes are on the crystal's structure and ground state.", "The gap in r²SCAN+rVV10 is typically 20 to 30% too narrow, by our tests."], "values": {"electron_mass_mₑ": 0.44, "electron_masses_by_direction_mₑ": {"in the ab plane": 0.45, "along c": 0.42}, "electron_density_of_states_mass_mₑ": 0.43, "effective_density_of_conduction_states_at_300_K_per_cm3": 7.2e+18, "conduction_bottom_at": "Γ", "distance_to_the_next_conduction_band_eV": 1.0, "hole_mass_mₑ": 2.3, "hole_masses_by_direction_mₑ": {"in the ab plane": 1.5, "along c": 40}, "hole_density_of_states_mass_mₑ": 5.7, "effective_density_of_valence_states_at_300_K_per_cm3": 3.4e+20, "valence_top_at": "Γ", "distance_to_the_next_valence_band_eV": 0.0}, "structure": {"cell": {"a": 3.81, "c": 11.8}, "sites": [["Mg", "2b", "1/3", "2/3", 0], ["H", "2a", 0, 0, 0.2132], ["S", "2a", 0, 0, 0.0996], ["Cl", "2b", "1/3", "2/3", 0.378]], "relaxed_in": "r²SCAN+rVV10", "starting_structure": "a calculated one, made by putting other elements into a structure from the Materials Project or the Crystallography Open Database and relaxing it with the learned potential PET-OMat"}, "ground_state": {"method": "r²SCAN+rVV10", "program": "dft", "energy_above_hull_meV_per_atom": 46, "magnetic_order": "none"}, "notes_on_the_results": {"notes": ["Two bands meet at the valence top, to within 5 meV.", "The remaining notes are on the crystal's structure and ground state.", "The crystal lies 46 meV per atom above another structure of this formula, one from our own calculations in space group Pmn2_1."]}, "run_times": {"this_property": ["r²SCAN+rVV10 single point with band energies, 3 runs (8 atoms, 72 k-points): from 10 s (bands at 44 k-points) to 15 s (bands at 75 k-points) on 4 vCPUs (Intel Xeon), summing to 38 s.", "r²SCAN+rVV10 single point with band energies, 2 runs (8 atoms, 72 k-points, bands at 320 k-points): 9 to 10 s each on 16 vCPUs (Intel Xeon).", "BoltzTraP2, band interpolation and Boltzmann transport (8 atoms, 5 bands, 147 irreducible k-points): 6 s on 4 vCPUs (AMD EPYC).", "Together these used 8.0 vCPU-minutes."]}}